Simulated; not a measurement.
{"formula": "Sr2PdIn7", "space_group": "P-4m2", "property": "optical response and colour of a metal", "method": {"name": "r²SCAN", "program": "dft", "known_error": "In our tests on 21 metals, its reflectance near 633 nm missed the measured one by 4 percentage points in the median, but by 19 to 28 in copper, TiN and AuAl₂, and in an earlier test by 38 in VN."}, "notes": ["The spectrum is that of independent particles, without local fields or spin–orbit coupling. The free electrons' damping isn't calculated, but taken as 0.1 eV. The transitions between bands are smeared by 0.1 eV, and their lifetimes, which would smooth peaks and dips, are left out.", "A reflectance is a flat surface's at normal incidence, and the colour is that of its mirror reflection in daylight. They and ε are means over polarisations. The film is free-standing and has that mean ε, and the sunlight is AM1.5G. The sphere is far smaller than the wavelength, and a value for a range is a mean over photon energy.", "The lowest plasmon is taken as the first energy at which ε₁ rises through zero with an ε₂ under 2, or under 5 if that zero is sharp. The strongest peak of energy loss can lie far higher. Over 8 eV ε₁ often grazes zero, so the plasmon can be many eV wide, and another zero could have counted. Its energy hasn't been tested against measurement."], "values": {"unscreened_plasma_energy_of_free_electrons_eV": 4.41, "least_unscreened_plasma_energy_over_polarisations_eV": 3.28, "polarisation_of_plasmon_and_onset": "across c", "lowest_plasmon_eV": 10.89, "interband_onset_eV": null, "reflectance_percent": {"450 nm": 62, "550 nm": 61, "633 nm": 61, "650 nm": 60}, "permittivity_at_633_nm": {"ε1": -4.4, "ε2": 26}, "interband_ε2": {"0.5 eV": 54, "0.75 eV": 35, "1 eV": 22, "1.25 eV": 19, "1.5 eV": 32, "2 eV": 25, "3 eV": 12, "5 eV": 4.4}, "plasmonic_quality_−ε1/ε2_at_633_nm": 0.17, "colour_CIELAB": {"L*": 82, "a*": 0, "b*": -1, "C*": 1}, "sunlight_absorbed_by_an_opaque_piece_percent": 38, "daylight_through_a_10_nm_film_percent": 19, "width_of_hyperbolic_range_eV": 0.0, "absorption_of_a_small_sphere_in_water_um2_per_um3": {"400 to 700 nm": 15, "700 to 1350 nm": 5.3}, "mean_interband_ε2_from_800_to_2500_nm": 29}, "structure": {"cell": {"a": 4.741, "c": 12.175}, "sites": [["Sr", "2g", 0, 0.5, 0.2323], ["Pd", "1a", 0, 0, 0], ["In", "1b", 0.5, 0.5, 0], ["In", "1c", 0.5, 0.5, 0.5], ["In", "1d", 0, 0, 0.5], ["In", "2g", 0, 0.5, 0.6454], ["In", "2g", 0, 0.5, 0.8769]], "relaxed_in": "r²SCAN", "starting_structure": "a calculated one from the Alexandria database"}, "ground_state": {"method": "r²SCAN", "program": "dft", "energy_above_hull_meV_per_atom": 71, "magnetic_order": "none"}, "notes_on_the_results": {"notes": ["The free electrons' plasma energy is 4.41 eV (4.9 across c and 3.3 along c). The plasmon is given for light polarised across c, where the crystal conducts best. That polarisation's ε₁ first rises through zero at 1.20 eV, but with an ε₂ of 18 that is too damped to count as a plasmon. The lowest zero that is sharp, or has little loss, is the plasmon at 10.89 eV.", "Up to 8 eV, the mean ε₂ of the transitions between bands has a local peak of 31 at 1.6 eV. For light polarised across c, the ε₂ of the transitions between bands is already over 1 at 0.3 eV, the lowest energy that is looked at, so no onset is given. A clear window, in which it stays under 1 just above the plasmon, is looked for only where the plasmon lies under 5 eV.", "At 633 nm, depending on the polarisation, it reflects 63% across c and 57% along c, a contrast of 5 points by the unrounded values.", "The absorption of a small sphere of it in water has no strong, clear peak between 0.5 and 5 eV, but rises to 115 μm² per μm³ by 5 eV. The sphere's plasmon needs ε₁ near −3.5 and a small ε₂.", "From 1.21 eV to 1.30 eV, ε₁ is negative for one polarisation and positive for another, and that is the widest of several such stretches. But to count as hyperbolic it has to be larger in size than ε₂ in both, and no such range is 0.05 eV wide. Within that stretch it comes nearest at 1.24 eV, where ε is 2.8 + 17i across c and −3.9 + 25i along c."]}, "run_times": {"this_property": ["r²SCAN single point with independent-particle optics (10 atoms, 256 k-points, 128-point k-mesh for the optics, 156 bands, k·p interpolation between the k-points): 2.1 min on 4 vCPUs (AMD EPYC)."]}}